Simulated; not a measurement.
{"series": "Capture at the levels of Pt_i in α-Al₂O₃", "what_changes": "the charge", "about": "These values are gathered from the members' own records, and the series may have further members that aren't given here. A pair of members is compared in the methods that have both. The methods disagree on it if two put it in opposite orders, each by more than any stated margin, and it's otherwise too close to tell if one is within that margin. Signs are counted likewise. A percentage is null where the mean size is within the margin. Agreement between methods doesn't show that they're right.", "quantities": [{"quantity": "the level above the valence band, in eV", "methods_and_checks": ["DFT, in supercells of 120 to 224 sites, with the screened hybrid HSE06, r²SCAN with 1/ε∞ of exact exchange (DD-r²SCAN), the middle-range hybrid HISS and plain r²SCAN. Each has its own band edges and its own curves, along the line between the two charges' minima. A small v is a vacancy. HSE06's levels passed their lab check, missing 55 measured ones, mostly in Si, Ge and GaN, by 0.13 eV on average (10% of the gap), while HISS's and r²SCAN's failed it. HSE06's differences within a host missed by 0.14 eV, nearly their own mean size, its only three in oxides were about 0.4 eV too shallow, and no gate oxide or silicon nitride was checked."], "members": [{"member": "(+4/+3)", "note": "Its own record has further notes. The search for starts, in HSE06 or r²SCAN, met a state well under its own lowest Pt_i(+4), at this charge or another, in which the host had rearranged further or another defect had formed. That state wasn't taken as a start. The search for starts, in HSE06 or r²SCAN, met a state well under its own lowest Pt_i(+3), at this charge or another, in which the host had rearranged further or another defect had formed. That state wasn't taken as a start.", "HSE06": 2.17, "DD-r²SCAN": 3.09, "HISS": 2.77, "r²SCAN": 1.4}, {"member": "(+3/+2)", "note": "Its own record has further notes. The search for starts, in HSE06 or r²SCAN, met a state well under its own lowest Pt_i(+3), at this charge or another, in which the host had rearranged further or another defect had formed. That state wasn't taken as a start.", "HSE06": 2.73, "DD-r²SCAN": 3.8, "HISS": 3.36, "r²SCAN": 2.05}, {"member": "(+2/+1)", "HSE06": 3.82, "DD-r²SCAN": 4.77, "HISS": 4.52, "r²SCAN": 2.96}, {"member": "(+1/0)", "note": "Its own record has further notes.", "HSE06": 3.98, "DD-r²SCAN": 5.09, "HISS": 4.74, "r²SCAN": 3.16}, {"member": "(0/-1)", "note": "-1 is never the stable charge. Its own record has further notes.", "HSE06": 6.38, "DD-r²SCAN": 7.63, "HISS": 7.36, "r²SCAN": 5.4}], "agreement": {"margin": 0.03, "all methods": {"on_each_member's_sign": {"agree": 5, "disagree": 0}, "on_each_pair's_order": {"agree": 10, "disagree": 0}}, "DD-r²SCAN against HSE06": {"on_each_member's_sign": {"agree": 5, "disagree": 0}, "on_each_pair's_order": {"agree": 10, "disagree": 0}, "mean_difference": 1.06, "mean_absolute_difference_as_percent_of_the_mean_size": 27.8, "mean_absolute_difference_in_changes_between_members_as_percent_of_their_mean_size": 8.5}, "HISS against HSE06": {"on_each_member's_sign": {"agree": 5, "disagree": 0}, "on_each_pair's_order": {"agree": 10, "disagree": 0}, "mean_difference": 0.734, "mean_absolute_difference_as_percent_of_the_mean_size": 19.2, "mean_absolute_difference_in_changes_between_members_as_percent_of_their_mean_size": 9.2}, "r²SCAN against HSE06": {"on_each_member's_sign": {"agree": 5, "disagree": 0}, "on_each_pair's_order": {"agree": 10, "disagree": 0}, "mean_difference": -0.822, "mean_absolute_difference_as_percent_of_the_mean_size": 21.5, "mean_absolute_difference_in_changes_between_members_as_percent_of_their_mean_size": 7.1}}}, {"quantity": "the mean of the two charges' relaxation energies, in eV", "methods_and_checks": ["DFT, in supercells of 120 to 224 sites, with the screened hybrid HSE06, r²SCAN with 1/ε∞ of exact exchange (DD-r²SCAN), the middle-range hybrid HISS and plain r²SCAN. Each has its own band edges and its own curves, along the line between the two charges' minima. A small v is a vacancy. These missed their lab check: 20 in HSE06, mostly in GaN, were too large by 0.17 eV on average (53% of their mean), as an offset and not a factor, though changes within a host were good to 28%."], "members": [{"member": "(+4/+3)", "note": "Its own record has further notes.", "HSE06": 1.77, "DD-r²SCAN": 1.89, "HISS": 1.9, "r²SCAN": 1.65}, {"member": "(+3/+2)", "note": "Its own record has further notes.", "DD-r²SCAN": 1.7, "HISS": 1.72, "r²SCAN": 1.56}, {"member": "(+2/+1)", "HSE06": 1.93, "DD-r²SCAN": 2.07, "HISS": 2.09, "r²SCAN": 1.84}, {"member": "(+1/0)", "note": "Its own record has further notes.", "HSE06": 1.96, "DD-r²SCAN": 2.1, "HISS": 2.11, "r²SCAN": 1.89}, {"member": "(0/-1)", "note": "-1 is never the stable charge. Its own record has further notes. HSE06's, DD-r²SCAN's, HISS's and r²SCAN's rest on an extended curve.", "HSE06": 1.84, "DD-r²SCAN": 2.13, "HISS": 2.14, "r²SCAN": 1.82}]}, {"quantity": "the classical barrier to capturing an electron, in eV, where the level is in the gap and the curves give one under 2.5", "methods_and_checks": ["DFT, in supercells of 120 to 224 sites, with the screened hybrid HSE06, r²SCAN with 1/ε∞ of exact exchange (DD-r²SCAN), the middle-range hybrid HISS and plain r²SCAN. Each has its own band edges and its own curves, along the line between the two charges' minima. A small v is a vacancy. These missed their lab check: half of 16 in HSE06 were 0.12 to 2.3 eV where the measured activation energy is under 0.09, so a high one doesn't show that the real capture is slow."], "members": [{"member": "(+4/+3)", "note": "Its own record has further notes. HSE06's is over 2.5."}, {"member": "(+3/+2)", "note": "Its own record has further notes. HSE06's and r²SCAN's rest on an extended curve."}, {"member": "(+2/+1)"}, {"member": "(+1/0)", "note": "Its own record has further notes. HSE06's is over 2.5."}, {"member": "(0/-1)", "note": "-1 is never the stable charge. Its own record has further notes. HSE06's, DD-r²SCAN's, HISS's and r²SCAN's rest on an extended curve.", "HSE06": 0.06, "DD-r²SCAN": 0.0, "HISS": 0.05, "r²SCAN": 0.06}]}, {"quantity": "the classical barrier to capturing a hole, in eV, where the level is in the gap and the curves give one under 2.5", "methods_and_checks": ["DFT, in supercells of 120 to 224 sites, with the screened hybrid HSE06, r²SCAN with 1/ε∞ of exact exchange (DD-r²SCAN), the middle-range hybrid HISS and plain r²SCAN. Each has its own band edges and its own curves, along the line between the two charges' minima. A small v is a vacancy. These missed their lab check: half of 16 in HSE06 were 0.12 to 2.3 eV where the measured activation energy is under 0.09, so a high one doesn't show that the real capture is slow."], "members": [{"member": "(+4/+3)", "note": "Its own record has further notes.", "HSE06": 0.03, "r²SCAN": 0.01}, {"member": "(+3/+2)", "note": "Its own record has further notes.", "r²SCAN": 0.06}, {"member": "(+2/+1)"}, {"member": "(+1/0)", "note": "Its own record has further notes."}, {"member": "(0/-1)", "note": "-1 is never the stable charge. Its own record has further notes. HSE06's is over 2.5."}]}]}